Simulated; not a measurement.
{"formula": "CdSnAs2", "space_group": "I-42d", "property": "the elastic constants, and the bulk, shear and Young's moduli", "method": {"name": "small strains, starting from the crystal as relaxed in LDA", "program": "our DFT code", "run_in": "LDA", "as_run": ["Our DFT code strained the relaxed crystal, in LDA."], "in_general": "The cell is strained slightly along each independent direction, its atoms are relaxed, and the elastic constants are read from the stresses, in the ground state's own method and magnetic order. The moduli are Hill's means for a dense polycrystal at 0 K. They say how a perfect crystal gives at first, and nothing of when it yields or breaks. Our DFT code, VASP or ABINIT gives the forces and stresses, and our own scripts fit the constants to them. Outside our DFT code they also relax the atoms, and they correct VASP's stress for its cutoff."}, "notes": ["Our DFT code strained the relaxed crystal, in LDA."], "values": {"bulk_modulus_in_GPa": 59, "shear_modulus_in_GPa": 26, "Young's_modulus_in_GPa": 68}, "structure": {"cell": {"a": 6.038, "c": 11.89}, "sites": [["Cd", "4a", 0, 0, 0], ["Sn", "4b", 0, 0, 0.5], ["As", "8d", 0.2497, 0.25, 0.125]], "relaxed_in": "LDA", "starting_structure": "a calculated one from the Materials Project"}, "notes_on_the_results": {"notes": ["Elastic constants in GPa (atoms relaxed under strains of about 1%, x along a and y in the plane of a and b): C₁₁ = 81.7, C₁₂ = 48.6, C₁₃ = 48.5, C₃₃ = 80.2, C₄₄ = 35.3, C₆₆ = 35.2.", "A polycrystal, by Hill's mean: bulk modulus 59.4 GPa, shear modulus 25.9 GPa, Young's modulus 67.8 GPa, Poisson's ratio 0.31."]}, "run_times": {"this_calculation": ["Our DFT code, LDA relaxation in a fixed cell for the elastic constants, 4 runs (8 atoms, 11×11×11 k-mesh, 5 steps): 45 to 82 s each on 16 vCPUs (AMD EPYC), summing to 4.3 min."]}}